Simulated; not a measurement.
{"formula": "GaAs", "space_group": "F-43m", "property": "point defect", "of": {"defect": "Co on Ga's site"}, "method": {"name": "r²SCAN supercell at one k-point, searched from several starting structures in PBEsol, corrected for its size, and set against HSE06's band edges, with the energies of the states that are stable or nearly so from a larger supercell of 128 atoms", "program": "VASP 6.6.1, with our DFT code for the band edges and the permittivity, and pydefect 0.10.1 for the correction", "known_error": "Twenty-nine levels of Ti to Cu, nearly all in tetrahedral semiconductors, were 0.2 eV from measured ones on average, but both in gaps of over 3.5 eV were 0.8 too high; formation energies were 0.5 eV off for Schottky and Frenkel pairs, nearly all in halides, and a like calculation of neutral oxygen vacancies was 0.8 eV off; those tests had no larger supercell. This method failed a later check on 3d metals on a host atom's site, though it would have passed without the cases in Ge. It missed 8 of 35 measured levels, and we allowed at most a fifth. With each missed one put at a band edge, it was off by 19% of the gap on average, and a guess of mid-gap by 23%. That leaves out 10 more, which it hadn't been run for. Of the 19 in hosts other than Ge it missed 1, and was off by 10%, against that guess's 24%."}, "notes": ["An electron that might trap itself beside it wasn't sought. Only the nearest neighbours are listed, so longer bonds may be left out."], "caution": "Some of these results are doubtful; see the notes after them.", "values": {"host_band_gap_eV": 1.35, "stable_charges": [0, -1], "further_charges_may_be_stable": true, "transition_levels": [{"charges": "0/-1", "above_valence_band_eV": 0.19, "below_conduction_band_eV": 1.17}], "formation_energy_with_fermi_level_at_valence_band_top_eV": {"0": 1.27, "-1": 1.45, "-2": 2.97}, "formation_energy_with_fermi_level_in_mid_gap_eV": 0.78, "growth_for_these_energies": {"favours_the_defect": "most", "chemical_potentials_from_elements_at_0_K_eV": {"Co": 0.0, "Ga": -0.49}, "in_equilibrium_with": ["elemental Co", "solid CoAs₂ from the Materials Project"]}, "unpaired_electrons": {"0": 2, "-1": 3}}, "measured": ["Measured on GaAs (F-43m): defect level above the valence band 560 meV (for Co, acceptor, one of two levels).", "Measured on GaAs (F-43m): defect level above the valence band 0.16 eV (for Co, single acceptor (0/-)).", "Measured on GaAs (F-43m): defect level above the valence band 0.16 eV (for Co, 300 K, deep acceptor).", "Measured on GaAs (F-43m): defect level above the valence band 0.14 eV (for Co, acceptor, optical ionization energy, infrared photoionization absorption).", "Measured on GaAs (F-43m): defect level above the valence band 0.16 eV (for Co, acceptor)."], "structure": {"cell": {"a": 5.666}, "sites": [["Ga", "4a", 0, 0, 0], ["As", "4c", 0.25, 0.25, 0.25]], "relaxed_in": "r²SCAN", "starting_structure": "a measured one from the Crystallography Open Database"}, "ground_state": {"method": "r²SCAN", "program": "our DFT code", "energy_above_hull_meV_per_atom": 0, "magnetic_order": "none"}, "notes_on_the_results": {"notes": ["Charges from +2 to −4 were calculated, in a supercell of 54 atoms whose images lie 12.0 Å apart. There, at one mean-value k-point, away from Γ, VASP relaxed 34 defect structures with PBEsol, and then, with r²SCAN, the best at each charge that the defect held. A relaxation stops, often at its first step in the second functional, once it is predicted to gain under 4 meV more in the first or 8 meV in the second, and that gain is counted. One that runs out of steps may have up to 50 meV left. The size correction (after Kumagai and Oba) uses a static permittivity of 13.6.", "Aligned by the mean electrostatic potential, HSE06's valence-band top lies 0.16 eV below r²SCAN's, and its conduction-band bottom 0.25 eV above r²SCAN's, whose gap is 0.94 eV with the supercell's settings. Unless it is said below, a deep level stays put while those edges move, so its depth changes by that edge's shift.", "With r²SCAN, VASP also relaxed the states that are stable or nearly so in a larger supercell, of 128 atoms whose images lie 16.0 Å apart, and corrected them likewise. That changed their energies by −0.12 eV at +1, +0.04 eV at 0, −0.03 eV at −1 and +0.02 eV at −2. The results include those changes, while the structures, the relaxation that follows a capture and any other state's energy are the first cell's. Counting from the valence-band top, the first cell alone gave (0/−1) at 0.25 eV.", "At a charge of 0 the hole has a wide orbital made of the band's own states, so that hole's energy is counted from the valence-band top, and moves with it from r²SCAN to HSE06.", "At a charge of 0, with two unpaired electrons and 86% of the atoms' spin on one Co, it has 4 As at 2.35 Å, where Ga had 4 As at 2.45 Å. At a charge of −1, with three unpaired electrons and 85% of the atoms' spin on one Co, it has 4 As at 2.37 Å, where Ga had 4 As at 2.45 Å.", "The following capture's numbers are only for information, and aren't settled, since a carrier has a wide orbital, which so small a cell confines. At a charge of 0 the defect can capture an electron from the conduction-band bottom, which frees 1.17 eV. The atoms then move, by 1.0 amu^½ Å in mass-weighted distance, and give 0.10 eV to phonons, so the emission peaks at 1.06 eV. Of that relaxation, 0.02 eV is the correction for the cell's size, mostly for the ions' polarisation beyond it. The motion and its forces are only those within the cell. By the forces that set off that motion, the phonons' mean energy is 27 meV, and so the Huang–Rhys factor is 3.8. That makes the band 0.12 eV wide at half its height in the cold, and 0.18 eV at 300 K. The two states' parabolas cross 2.7 eV up, which is the classical barrier to capture without light. Any error in HSE06's gap passes into these energies.", "Where Co has a partly filled d or f shell, its levels are less sure, since r²SCAN misplaces such a shell. At a charge of +2 a state with two unpaired electrons lay lowest in PBEsol, but had some of its charge in a band. So the one that was kept, with no unpaired electrons, may be an excited state, and that charge more stable than it seems.", "These numbers aren't settled, and are only for information. With the Fermi level at the valence-band top, the formation energy came out at 1.98 eV at a charge of +2.", "With the Fermi level at the valence-band top, the formation energy is 1.32 eV at a charge of +1, 5.39 eV at −3 and 8.11 eV at −4. By these runs those charges are never stable, and in a larger cell the defect may not keep them.", "The functionals r²SCAN, HSE06 and DD-RSH-CAM agree that this defect can turn negative (an acceptor level), and that it is stable at a charge of 0 and −1. A level counts here however deep it is, and needn't dope the crystal. Further charges may be stable in r²SCAN and DD-RSH-CAM. No level has a value in two of them. These results aren't independent: each hybrid starts from r²SCAN's structures and spins and tries no other charge, and r²SCAN takes HSE06's band edges.", "Across a series of dopants on Ga's site in this crystal, r²SCAN, HSE06 and DD-RSH-CAM mostly agree on the trend of the levels that all three give as values. Among 19 dopants, 142 pairs of those levels have the same charges and lie at least 5% of the gap apart in some functional, and all three put 128 of these pairs in the same order. That leaves out any level that one of them doesn't settle, on which they may agree less. On whether a dopant can turn positive, negative, both or neither anywhere in the gap, they agree for 26 of the 29 whose stable charges all three give.", "The remaining notes are on the crystal's structure and ground state.", "At its size, the gap in r²SCAN is typically 20 to 40% too narrow, by our tests, and can be under half the real one."]}, "run_times": {"this_property": ["Our DFT code, r²SCAN single point (2 atoms, 6×6×6 k-mesh): 3 s on 4 vCPUs (AMD EPYC).", "Our DFT code, HSE06 single point with band energies (2 atoms, 7×7×7 k-mesh, bands at 1 k-point): 8 s on 16 vCPUs (AMD EPYC).", "Our DFT code, r²SCAN single point with band energies (2 atoms, 7×7×7 k-mesh, bands at 4 k-points): 4 s on 4 vCPUs (AMD EPYC).", "Our DFT code, r²SCAN DFPT Γ-point phonons, permittivity and Born charges with their ground state (2 atoms, 8×8×8 k-mesh, further k-points of its own for the field's response): 16 s on 4 vCPUs (Intel Xeon).", "pydefect, finite-size charge corrections, 41 runs: 1 to 3 s each on 4 vCPUs (AMD EPYC), summing to 82 s.", "Its runs, timed or not, include those on the perfect crystal, and any on an element, but not those behind its hull of competing phases."]}}